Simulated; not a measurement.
{"formula": "HoIrGe2", "space_group": "Immm", "property": "Bader charges", "method": {"name": "r²SCAN, with Bader's analysis of the density", "program": "our DFT code", "known_error": "In our tests on ten compounds of lanthanides with 4f in the core, our DFT code's charge on the lanthanide was 0.03 to 0.08 e higher than VASP's, and no other element's differed by more."}, "notes": ["Sites are numbered by element in the order of the structure's list, and are given only where an element's atoms differ by 0.05 e or more.", "A Bader charge is not an oxidation state: in a salt it's usually smaller, and in an alloy it also counts how the atoms share the space.", "Our own script averages the atoms' charges, and gives any maximum of the density on a bond between two like atoms of a non-metal or metalloid to those atoms.", "Electrons between the atoms, as in an electride, count as an atom's unless the density has a maximum there.", "The values leave out spin–orbit coupling.", "The remaining notes are on the crystal's structure and ground state.", "Ho is calculated as trivalent, with its 4f electrons held in the core, so their moment and levels are left out. Its PAW file is pslibrary's, regenerated with an added f projector that was set by agreement with VASP.", "The ground state's values with spin–orbit coupling are our DFT code's without it, plus the changes that VASP finds in r²SCAN, since our DFT code can't add it with our PAW files that hold 4f electrons in the core."], "structure": {"cell": {"a": 4.236, "b": 8.814, "c": 16.04}, "sites": [["Ho", "4g", 0, 0.2394, 0], ["Ho", "4i", 0, 0, 0.2055], ["Ir", "8l", 0, 0.2488, 0.3551], ["Ge", "4i", 0, 0, 0.4228], ["Ge", "4j", 0.5, 0, 0.0765], ["Ge", "8l", 0, 0.3464, 0.2016]], "relaxed_in": "r²SCAN", "starting_structure": "a measured one from the Crystallography Open Database"}, "values": {"mean_charges_e": {"Ho": 1.67, "Ir": -1.39, "Ge": -0.14}, "charges_of_unlike_sites_e": {"Ho1": 1.73, "Ho2": 1.62, "Ge1": -0.1, "Ge2": -0.56, "Ge3": 0.06}, "mean_basin_volumes_Å3": {"Ho": 15.9, "Ir": 22.7, "Ge": 18.1}}, "ground_state": {"method": "r²SCAN", "program": "our DFT code", "energy_above_hull_meV_per_atom": 0, "magnetic_order_without_4f_moments": "none"}, "run_times": {"this_property": ["Our DFT code, r²SCAN single point with Bader charges (16 atoms, 288 k-points): 20 s on 16 vCPUs (AMD EPYC)."]}}